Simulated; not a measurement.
{"series": "TaCp(CO)* → Ta(Cp)* + CO* (Cp is cyclopentadienyl, C5H5), on the clean faces of conductors", "what_changes": "the face", "about": "These values are gathered from the members' own records, and the series may have further members that aren't given here. A pair of members is compared in the methods that have both. The methods disagree on it if two put it in opposite orders, each by more than any stated margin, and it's otherwise too close to tell if one is within that margin. Signs are counted likewise. A percentage is null where the mean size is within the margin. Agreement between methods doesn't show that they're right.", "quantities": [{"quantity": "the reaction's energy, in eV", "methods_and_checks": ["Plane-wave PAW DFT. rev-vdW-DF2 made the structures and vibrations, from starts that learned potentials proposed, and r²SCAN+rVV10, optB88-vdW and RPBE are single points on those structures. optB88-vdW is close kin to rev-vdW-DF2, so their agreement shows little, and RPBE has no dispersion, so it binds large fragments too weakly. A star marks what is adsorbed. Each fragment is alone in its cell on a clean face, where a film that grows is crowded and rough. Energies are electronic, with no zero-point energy unless they say so. Against 9 binding energies of H, O and small molecules on Ru, Rh and Ir, derived from measurements, the mean absolute error was 0.33 eV (29% of the mean size) in rev-vdW-DF2, 0.49 (43%) in r²SCAN+rVV10, 0.33 (29%) in optB88-vdW and 0.29 (25%) in RPBE. In rev-vdW-DF2, all of them were too strong. RPBE's error is mostly that of NH₃ and two alkanes, which it binds too weakly or not at all. In rev-vdW-DF2, 7 differences between them of over 0.2 eV (0.61 on average) were 25% off, and 100% had the right sign. So rev-vdW-DF2 missed our pass mark (0.2 eV and 25%, with differences under 50% off and 85% right in sign). Trends between faces are barely tested. No measured case had a halogen, a precursor or a large ligand, or was on Mo or a compound. In all 26 whole reactions that were checked against tabulated enthalpies (of metal halides, carbonyls and RuO₄), all four methods put the way from the gaseous precursor to the film too far uphill, by a mean 1.6 to 1.9 eV a molecule (47% to 57% of the mean size). Their spread doesn't show this error, and how it's shared among the steps is unknown."], "members": [{"member": "Al₃Ta(110)", "rev-vdW-DF2": 1.15, "r²SCAN+rVV10": 1.24, "optB88-vdW": 1.17, "RPBE": 0.85}, {"member": "TaSi₂(10-12)", "note": "TaCp(CO)* moves an atom of the slab by 0.97 Å, so it doesn't simply lie on the face as that was cut.", "rev-vdW-DF2": -0.09, "r²SCAN+rVV10": -0.12, "optB88-vdW": 0.01, "RPBE": -0.78}, {"member": "ε-TaN(10-11)", "rev-vdW-DF2": 1.08, "r²SCAN+rVV10": 1.14, "optB88-vdW": 1.09, "RPBE": 1.13}], "agreement": {"margin": 0.05, "all methods but RPBE": {"on_each_member's_sign": {"agree": 2, "disagree": 0, "too_close_to_tell": 1}, "on_each_pair's_order": {"agree": 3, "disagree": 0}}, "all methods": {"on_each_member's_sign": {"agree": 2, "disagree": 0, "too_close_to_tell": 1}, "on_each_pair's_order": {"agree": 2, "disagree": 1}}, "r²SCAN+rVV10 against rev-vdW-DF2": {"on_each_member's_sign": {"agree": 3, "disagree": 0}, "on_each_pair's_order": {"agree": 3, "disagree": 0}, "mean_difference": 0.04, "mean_absolute_difference_as_percent_of_the_mean_size": 7.8, "mean_absolute_difference_in_changes_between_members_as_percent_of_their_mean_size": 9.7}, "optB88-vdW against rev-vdW-DF2": {"on_each_member's_sign": {"agree": 2, "disagree": 0, "too_close_to_tell": 1}, "on_each_pair's_order": {"agree": 3, "disagree": 0}, "mean_difference": 0.0433, "mean_absolute_difference_as_percent_of_the_mean_size": 5.6, "mean_absolute_difference_in_changes_between_members_as_percent_of_their_mean_size": 7.3}, "RPBE against rev-vdW-DF2": {"on_each_member's_sign": {"agree": 3, "disagree": 0}, "on_each_pair's_order": {"agree": 2, "disagree": 1}, "mean_difference": -0.313, "mean_absolute_difference_as_percent_of_the_mean_size": 44.8, "mean_absolute_difference_in_changes_between_members_as_percent_of_their_mean_size": 59.7}}}, {"quantity": "the barrier, as the rise from the reactants to the highest of them, the top and the products, in eV", "methods_and_checks": ["Plane-wave PAW DFT. rev-vdW-DF2 made the structures and vibrations, from starts that learned potentials proposed, and r²SCAN+rVV10, optB88-vdW and RPBE are single points on those structures. optB88-vdW is close kin to rev-vdW-DF2, so their agreement shows little, and RPBE has no dispersion, so it binds large fragments too weakly. A star marks what is adsorbed. Each fragment is alone in its cell on a clean face, where a film that grows is crowded and rough. Energies are electronic, with no zero-point energy unless they say so. Against 15 barriers of small molecules on Ru, Rh, Ir and NiAl, derived from measurements (three are those of functionals that match molecular beams, one of them RPBE), the mean absolute error was 0.41 eV (46% of the mean size) in rev-vdW-DF2, 0.50 (55%) in r²SCAN+rVV10, 0.35 (39%) in optB88-vdW and 0.16 (18%) in RPBE. On average rev-vdW-DF2 put the 7 from the gas 0.56 eV (77%) too low, the 5 splittings on the surface 0.29 eV (31%) too low and the 3 recombinations 0.28 eV (22%) too high. In rev-vdW-DF2, 29 differences between them of over 0.2 eV (0.87 on average) were 58% off, and 86% had the right sign. So rev-vdW-DF2 missed our pass mark (0.2 eV and 25%, with differences under 50% off and 85% right in sign). RPBE met it. Trends between faces are barely tested. No measured case had a halogen, a precursor or a large ligand, or was on Mo or a silicide. In all 26 whole reactions that were checked against tabulated enthalpies (of metal halides, carbonyls and RuO₄), all four methods put the way from the gaseous precursor to the film too far uphill, by a mean 1.6 to 1.9 eV a molecule (47% to 57% of the mean size). Their spread doesn't show this error, and how it's shared among the steps is unknown."], "members": [{"member": "Al₃Ta(110)", "rev-vdW-DF2": 1.67, "r²SCAN+rVV10": 1.86, "optB88-vdW": 1.68, "RPBE": 1.67}, {"member": "TaSi₂(10-12)", "note": "TaCp(CO)* moves an atom of the slab by 0.97 Å, so it doesn't simply lie on the face as that was cut.", "rev-vdW-DF2": 0.5, "r²SCAN+rVV10": 0.55, "optB88-vdW": 0.6, "RPBE": 0.03}, {"member": "ε-TaN(10-11)", "rev-vdW-DF2": 1.4, "r²SCAN+rVV10": 1.56, "optB88-vdW": 1.36, "RPBE": 1.26}], "agreement": {"margin": 0.05, "all methods but RPBE": {"on_each_member's_sign": {"agree": 3, "disagree": 0}, "on_each_pair's_order": {"agree": 3, "disagree": 0}}, "all methods": {"on_each_member's_sign": {"agree": 2, "disagree": 0, "too_close_to_tell": 1}, "on_each_pair's_order": {"agree": 3, "disagree": 0}}, "r²SCAN+rVV10 against rev-vdW-DF2": {"on_each_member's_sign": {"agree": 3, "disagree": 0}, "on_each_pair's_order": {"agree": 3, "disagree": 0}, "mean_difference": 0.133, "mean_absolute_difference_as_percent_of_the_mean_size": 11.2, "mean_absolute_difference_in_changes_between_members_as_percent_of_their_mean_size": 12.0}, "optB88-vdW against rev-vdW-DF2": {"on_each_member's_sign": {"agree": 3, "disagree": 0}, "on_each_pair's_order": {"agree": 3, "disagree": 0}, "mean_difference": 0.0233, "mean_absolute_difference_as_percent_of_the_mean_size": 4.2, "mean_absolute_difference_in_changes_between_members_as_percent_of_their_mean_size": 12.0}, "RPBE against rev-vdW-DF2": {"on_each_member's_sign": {"agree": 2, "disagree": 0, "too_close_to_tell": 1}, "on_each_pair's_order": {"agree": 3, "disagree": 0}, "mean_difference": -0.203, "mean_absolute_difference_as_percent_of_the_mean_size": 17.1, "mean_absolute_difference_in_changes_between_members_as_percent_of_their_mean_size": 40.2}}}]}